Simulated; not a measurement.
{"formula": "Rb2Ba3Cu2Sb2S10", "space_group": "C2/m", "property": "Seebeck coefficient against doping and temperature", "of": {"carriers": "holes"}, "method": {"name": "Boltzmann equation at a constant relaxation time, on HSE06's bands with spin–orbit coupling, as our own script fitted them to its levels and r²SCAN's", "program": "The DFT code and BoltzTraP2 26.3.1", "known_error": "In our only tests with gaps over 1 eV in r²SCAN, on three oxides and TiCoSb, whose gaps reach 2.2 eV, it fell short of all 14 measured coefficients, typically by a third."}, "notes": ["BoltzTraP2 interpolated the bands from 189 k-points that symmetry leaves distinct, and misses further points near the edges by about 2 meV.", "Each mass is that of one parabolic band with as many holes and the same conductivity or Seebeck coefficient.", "The values without an axis are for grains of all orientations side by side. In so low a symmetry the axes are the conductivity's principal ones, which are found anew at each doping and temperature.", "While one sign of carrier conducts, the coefficient depends on how the relaxation time changes with energy, and not on its length. The second set of values has scattering in proportion to the density of states, which in doped crystals missed measurements by more, nearly always falling short, and sometimes had the wrong sign.", "The highest power factor is sought among the dopings of 10¹⁷ to 10²¹ per cm³ that give the coefficient the carriers' own sign, and leave the Fermi level within 0.5 eV of the gap.", "Doping only moves the Fermi level in the static crystal's bands, which is crude at 10²¹ per cm³. Phonon drag and polarons are left out, and whether the crystal can be so doped or so heated isn't calculated.", "The remaining notes are on the crystal's structure and ground state.", "r²SCAN+rVV10 puts Cu's and Ag's filled d levels too high, so such a compound's gap is typically 0.6 to 1.1 eV too narrow, and can close."], "structure": {"cell": {"a": 15.878, "b": 7.344, "c": 9.257, "beta": 116}, "sites": [["Rb", "4i", 0.2895, 0, 0.066], ["Ba", "2a", 0, 0, 0], ["Ba", "4i", 0.1664, 0, 0.5098], ["Cu", "4h", 0, 0.2927, 0.5], ["Sb", "4i", 0.4331, 0, 0.7814], ["S", "4i", 0.3825, 0, 0.4919], ["S", "8j", 0.0653, 0.1464, 0.738], ["S", "8j", 0.1698, 0.2551, 0.2198]], "relaxed_in": "r²SCAN+rVV10", "starting_structure": "a calculated one from the Open Quantum Materials Database"}, "values": {"net_doping_per_cm3": [1e+18, 1e+19, 1e+20, 1e+21], "seebeck_coefficient_microvolt_per_K": {"300 K": [662, 464, 267, 78], "600 K": [726, 527, 329, 137], "900 K": [766, 568, 370, 176]}, "seebeck_coefficient_with_scattering_by_density_of_states_microvolt_per_K": {"300 K": [625, 428, 235, 70], "600 K": [703, 505, 307, 118], "900 K": [744, 546, 348, 155]}, "seebeck_coefficient_by_axis_microvolt_per_K": {"best conducting": {"300 K": [673, 475, 278, 88], "600 K": [731, 532, 334, 137], "900 K": [763, 565, 366, 169]}, "second": {"300 K": [643, 445, 247, 53], "600 K": [705, 507, 309, 119], "900 K": [762, 564, 367, 186]}, "third": {"300 K": [648, 450, 251, 55], "600 K": [733, 535, 339, 166], "900 K": [790, 592, 394, 202]}}, "conductivity_over_relaxation_time_1e18_per_ohm_m_s": {"300 K": [0.0088, 0.088, 0.85, 6.5], "600 K": [0.0063, 0.063, 0.62, 5.2], "900 K": [0.005, 0.05, 0.5, 4.4]}, "conductivity_over_relaxation_time_by_axis_1e18_per_ohm_m_s": {"best conducting": {"300 K": [0.017, 0.16, 1.6, 13], "600 K": [0.013, 0.13, 1.3, 11], "900 K": [0.01, 0.1, 1.0, 9.0]}, "second": {"300 K": [0.0068, 0.067, 0.64, 4.1], "600 K": [0.0041, 0.041, 0.4, 3.0], "900 K": [0.0031, 0.031, 0.3, 2.6]}, "third": {"300 K": [0.0031, 0.031, 0.3, 1.8], "600 K": [0.0021, 0.021, 0.2, 1.7], "900 K": [0.0018, 0.018, 0.18, 1.7]}}, "fermi_level_below_the_valence_band_top_eV": {"300 K": [-0.14, -0.08, -0.02, 0.07], "600 K": [-0.34, -0.22, -0.1, 0.04], "900 K": [-0.55, -0.37, -0.19, 0.01]}, "conductivity_mass_in_electron_masses": {"300 K": [3.2, 3.2, 3.3, 4.4], "600 K": [4.5, 4.5, 4.5, 5.4], "900 K": [5.6, 5.6, 5.7, 6.4]}, "seebeck_mass_in_electron_masses": {"300 K": [3.7, 3.7, 3.6, 2.7], "600 K": [3.0, 3.0, 3.0, 2.7], "900 K": [2.8, 2.8, 2.7, 2.6]}, "highest_power_factor_over_relaxation_time_1e10_W_per_m_K2_s": {"300 K": 7.4, "600 K": 11, "900 K": 14}, "doping_at_that_power_factor_per_cm3": {"300 K": 3e+20, "600 K": 5e+20, "900 K": 9e+20}, "seebeck_coefficient_at_that_power_factor_microvolt_per_K": {"300 K": 183, "600 K": 186, "900 K": 182}, "gap_of_these_bands_eV": 2.3}, "ground_state": {"method": "r²SCAN+rVV10", "program": "dft", "energy_above_hull_meV_per_atom": 0, "magnetic_order": "none"}, "notes_on_the_results": {"notes": ["The bands are r²SCAN's, corrected by a fit to HSE06's own levels at 48 k-points. Near the edges the fit misses a point that is left out of it by about 8 meV, on average.", "The bands have a gap of 2.30 eV, against a gap of 1.53 eV in r²SCAN with spin–orbit coupling.", "Within 0.3 eV of their top, the valence bands have maxima at a point near k = (1, 0.37, −0.5) (2 valleys) and at the zone-boundary point k = (0.5, 0.5, 0) (one valley, 0.16 eV lower). Here k is in the reciprocal axes of the conventional cell. Near the valence band's top the fit misses one of HSE06's own levels by 33 meV, so a valley there may be only the fit's, and the holes' masses and coefficients may be well off. Valleys with a barrier of under 15 meV between them count as one."]}, "run_times": {"this_property": ["r²SCAN single point (19 atoms, 3×3×3 k-mesh): 17 s on 4 vCPUs (AMD EPYC).", "r²SCAN single point (19 atoms, 100 k-points): 13 s on 16 vCPUs (AMD EPYC).", "r²SCAN single point with band energies, 3 runs (19 atoms, 3×3×3 k-mesh): from 11 s (bands at 17 k-points) to 17 s (bands at 60 k-points) on 16 vCPUs (AMD EPYC), summing to 43 s.", "r²SCAN+SOC single point with band energies, 7 runs (19 atoms, 3×3×3 k-mesh): from 16 s (bands at 6 k-points) to 44 s (bands at 63 k-points) on 16 vCPUs (AMD EPYC), summing to 3.5 min.", "Gaussian-process model of a hybrid's correction to the bands, 4 runs: 1 to 2 s each on 4 vCPUs (AMD EPYC), summing to 5 s.", "HSE06+SOC single point with band energies, 6 runs (19 atoms, 12 k-points, light settings): from 71 s (bands at 9 k-points) to 4.0 min (bands at 6 k-points) on 32 vCPUs, summing to 16 min.", "BoltzTraP2, band interpolation and Boltzmann transport (19 atoms, 13 bands, 189 irreducible k-points): 4 s on 4 vCPUs (AMD EPYC).", "BoltzTraP2, band interpolation and search for valleys (19 atoms, 13 bands, 189 irreducible k-points): 3 s on 4 vCPUs (AMD EPYC).", "Together these used 9.8 vCPU-hours."]}}